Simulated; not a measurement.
{"formula": "Hf2NbZn3", "space_group": "P4/mmm", "property": "Bader charges", "method": {"name": "r²SCAN, with Bader's analysis of the density", "program": "our DFT code", "known_error": "In our tests on over 100 crystals, our DFT code's and VASP's mean charges of an element differed by 0.01 e in the median, and by about 0.3 e at most, in perchlorates, where our DFT code's match a calculation with all the electrons."}, "notes": ["Sites are numbered by element in the order of the structure's list, and are given only where an element's atoms differ by 0.05 e or more.", "A Bader charge is not an oxidation state: in a salt it's usually smaller, and in an alloy it also counts how the atoms share the space.", "Our own script averages the atoms' charges, and gives any maximum of the density on a bond between two like atoms of a non-metal or metalloid to those atoms.", "Electrons between the atoms, as in an electride, count as an atom's unless the density has a maximum there.", "The values leave out spin–orbit coupling."], "caution": "The crystal's structure or ground state is in some doubt; see the notes after the results.", "values": {"mean_charges_e": {"Hf": 1.14, "Nb": 0.51, "Zn": -0.93}, "charges_of_unlike_sites_e": {"Zn1": -1.1, "Zn2": -0.84}, "mean_basin_volumes_Å3": {"Hf": 16.2, "Nb": 17.3, "Zn": 17.7}}, "structure": {"cell": {"a": 3.351, "c": 9.142}, "sites": [["Hf", "2g", 0, 0, 0.3263], ["Nb", "1a", 0, 0, 0], ["Zn", "1d", 0.5, 0.5, 0.5], ["Zn", "2h", 0.5, 0.5, 0.1571]], "relaxed_in": "r²SCAN", "starting_structure": "a calculated one from the Alexandria database"}, "ground_state": {"method": "r²SCAN", "program": "our DFT code", "energy_above_hull_meV_per_atom": 90, "magnetic_order": "antiferromagnetic"}, "notes_on_the_results": {"notes": ["The remaining notes are on the crystal's structure and ground state.", "Only some starts reach its moments, and DFT often gives such a metal moments that the real one lacks, so this one's may not be real."]}, "run_times": {"this_property": ["Our DFT code, r²SCAN single point with Bader charges (12 atoms, 512 k-points, spin-polarised): 40 s on 16 vCPUs (Intel Xeon)."]}}